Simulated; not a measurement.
{"formula": "Zr6FeCo", "space_group": "Amm2", "property": "magnetic moments under pressure", "method": {"name": "r²SCAN, from cells of slightly less and more volume with the shape and atoms relaxed, at 0 K", "program": "dft", "known_error": "In our tests of r²SCAN on three strongly magnetic metals, the net moment's fall with pressure was within 12% of the measured one in two of them, but three times too small in YFe₂, and in 29 crystals whose d ln m/d ln V was 1 or more, another meta-GGA found no magnetic order in half, and typically differed by a factor of two in the rest."}, "notes": ["The remaining notes are on the crystal's structure and ground state.", "r²SCAN puts the magnetic metals Cr, Fe and Co too low in energy beside many of their compounds, so one that has been made can seem unstable, most of all where that element is among its competing phases.", "r²SCAN can give a metal moments that are too large, or that the real one lacks, and can choose the wrong order."], "values": {"log_moment_slope_with_log_volume": 2.75, "hydrostatic_bulk_modulus_GPa": 101}, "structure": {"cell": {"a": 9.039, "b": 3.253, "c": 10.896}, "sites": [["Zr", "2a", 0, 0, 0], ["Zr", "2b", 0.5, 0, 0.156], ["Zr", "4c", 0.1939, 0, 0.7118], ["Zr", "4c", 0.3065, 0, 0.4412], ["Fe", "2a", 0, 0, 0.3081], ["Co", "2b", 0.5, 0, 0.8473]], "relaxed_in": "r²SCAN", "starting_structure": "a calculated one from the Open Quantum Materials Database"}, "ground_state": {"method": "r²SCAN", "program": "dft", "energy_above_hull_meV_per_atom": 52, "magnetic_order": "antiferromagnetic"}, "notes_on_the_results": {"notes": ["With 2% less and more volume (steps of 0.02 in ln V), and the shape and atoms relaxed, in the same magnetic order, the pressure changes by +2.08 and −1.95 GPa, which is a bulk modulus of 101 GPa. Each 1% of volume changes a by 0.27%, b by 0.32% and c by 0.41%.", "The integral of the spin density's size, which is 0.55 μB per atom, changes by −5.91% when squeezed and by +5.08% when stretched, so d ln m/d ln V is 2.75."]}, "run_times": {"this_property": ["r²SCAN relaxation in a fixed cell, 8 runs (16 atoms, 264 k-points, spin-polarised): from 63 s (2 steps) to 1.9 min (4 steps) on 16 vCPUs (AMD EPYC), summing to 11 min."]}}